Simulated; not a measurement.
{"formula": "Sc8FeSn2", "space_group": "Immm", "property": "magnetic moments under pressure", "method": {"name": "r²SCAN, from cells of slightly less and more volume with the shape and atoms relaxed, at 0 K", "program": "dft", "known_error": "In our tests of r²SCAN on three strongly magnetic metals, the net moment's fall with pressure was within 12% of the measured one in two of them, but three times too small in YFe₂, and in 29 crystals whose d ln m/d ln V was 1 or more, another meta-GGA found no magnetic order in half, and typically differed by a factor of two in the rest."}, "notes": ["The values leave out spin–orbit coupling.", "The remaining notes are on the crystal's structure and ground state.", "r²SCAN puts the magnetic metals Cr, Fe and Co too low in energy beside many of their compounds, so one that has been made can seem unstable, most of all where that element is among its competing phases.", "r²SCAN can give a metal moments that are too large, or that the real one lacks, and can choose the wrong order."], "structure": {"cell": {"a": 5.085, "b": 6.48, "c": 14.668}, "sites": [["Sc", "4g", 0, 0.2446, 0], ["Sc", "4i", 0, 0, 0.1881], ["Sc", "8l", 0, 0.2419, 0.3753], ["Fe", "2b", 0, 0.5, 0.5], ["Sn", "4j", 0.5, 0, 0.3142]], "relaxed_in": "r²SCAN", "starting_structure": "a calculated one from the Alexandria database"}, "values": {"log_moment_slope_with_log_volume": 1.88, "hydrostatic_bulk_modulus_GPa": 68.1}, "ground_state": {"method": "r²SCAN", "program": "dft", "energy_above_hull_meV_per_atom": 65, "magnetic_order": "ferrimagnetic"}, "notes_on_the_results": {"notes": ["With 2% less and more volume (steps of 0.02 in ln V), and the shape and atoms relaxed, in the same magnetic order, the pressure changes by +1.42 and −1.31 GPa, which is a bulk modulus of 68.1 GPa. Each 1% of volume changes a by 0.31%, b by 0.35% and c by 0.34%.", "The integral of the spin density's size, which is 0.70 μB per atom, changes by −3.84% when squeezed and by +3.68% when stretched, so d ln m/d ln V is 1.88. The net moment changes by −0.072 and +0.061 μB per formula unit."]}, "run_times": {"this_property": ["r²SCAN relaxation in a fixed cell, 6 runs (11 atoms, 432 k-points, spin-polarised): from 20 s (1 step) to 1.9 min (4 steps) on 16 vCPUs, summing to 5.9 min."]}}